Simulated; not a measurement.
{"formula": "K2Be3Mn2F12", "space_group": "P2_13", "property": "effective masses", "method": {"name": "r²SCAN+U without spin–orbit coupling or phonons, as the bare bands' conductivity masses, averaged over each edge's carriers at 300 K", "program": "The DFT code and BoltzTraP2 26.3.1"}, "notes": ["The distance to the next band is the least at one k-point, among the states within 0.1 eV of the edge.", "A density-of-states mass is that of one band with both spins which would hold as many carriers.", "The moments are held in their order, which a real crystal may have lost at 300 K. Another order, even of nearly the same energy, can halve or double a heavy mass.", "These masses can depend strongly on the U, and with the same U two codes differed by a quarter in one of our tests. Real carriers in such a crystal may hop as small polarons, which are left out.", "The remaining notes are on the crystal's structure and ground state.", "In our tests on five chlorides and bromides, the gap in r²SCAN with a U was up to 1.5 eV too narrow. We have tested no fluoride, whose gap may be several eV too narrow.", "r²SCAN+U can choose the wrong magnetic order, or give one to a crystal that really has none."], "caution": "Some of these results are doubtful; see the notes after them.", "structure": {"cell": {"a": 10.121}, "sites": [["K", "4a", 0.0472, 0.0472, 0.0472], ["K", "4a", 0.8059, 0.8059, 0.8059], ["Be", "12b", 0.012, 0.2218, 0.3746], ["Mn", "4a", 0.3289, 0.3289, 0.3289], ["Mn", "4a", 0.5897, 0.5897, 0.5897], ["F", "12b", 0.0075, 0.0836, 0.7316], ["F", "12b", 0.0097, 0.0802, 0.3172], ["F", "12b", 0.0428, 0.8211, 0.2274], ["F", "12b", 0.0821, 0.8474, 0.7601]], "relaxed_in": "r²SCAN+U (U = 1.7 eV on Mn)", "starting_structure": "a measured one from the Crystallography Open Database"}, "values": {"electron_mass_mₑ": 0.64, "electron_density_of_states_mass_mₑ": 0.46, "effective_density_of_conduction_states_at_300_K_per_cm3": 7.8e+18, "conduction_bottom_at": "Γ", "distance_to_the_next_conduction_band_of_its_spin_eV": 0.94, "distance_to_the_conduction_bottom_of_the_other_spin_eV": 0.04, "hole_mass_mₑ": 18, "hole_density_of_states_mass_mₑ": 13, "effective_density_of_valence_states_at_300_K_per_cm3": 1.1e+21, "valence_top_at": "X", "distance_to_the_next_valence_band_of_its_spin_eV": 0.0, "distance_to_the_valence_top_of_the_other_spin_eV": 0.15}, "ground_state": {"method": "r²SCAN+U", "program": "dft", "energy_above_hull_meV_per_atom": 5, "magnetic_order": "ferrimagnetic", "kind_of_order_is_decided_in_this_method": false}, "notes_on_the_results": {"notes": ["Two bands of one spin meet at the valence top, to within 5 meV.", "The remaining notes are on the crystal's structure and ground state.", "The magnetic order is undecided, since the lowest states are too close to rank with confidence. Its opposed Mn moments are equal, as in an antiferromagnet, and it counts as ferrimagnetic only because no symmetry relates their sites."], "on_the_method": {"known_error": "We have no test on magnets or on bands as narrow as its holes', whose masses depend strongly on the functional and the U, and whose real carriers often hop as small polarons."}}, "run_times": {"this_property": ["r²SCAN+U single point with band energies, 7 runs (76 atoms, 54 k-points, spin-polarised): from 39 s (bands at 8 k-points) to 11 min (bands at 160 k-points) on 16 vCPUs, summing to 44 min.", "BoltzTraP2, band interpolation and Boltzmann transport (76 atoms, 18 bands, 83 irreducible k-points): 5 s on 4 vCPUs (Intel Xeon).", "Together these used 12 vCPU-hours."]}}